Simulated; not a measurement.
{"formula": "Zr6RuRh5", "space_group": "Cmmm", "property": "Bader charges", "method": {"name": "r²SCAN, with Bader's analysis of the density", "program": "our DFT code", "known_error": "In our tests on over 100 crystals, our DFT code's and VASP's mean charges of an element differed by 0.01 e in the median, and by about 0.3 e at most, in perchlorates, where our DFT code's match a calculation with all the electrons."}, "notes": ["A Bader charge is not an oxidation state: in a salt it's usually smaller, and in an alloy it also counts how the atoms share the space.", "Our own script averages the atoms' charges, and gives any maximum of the density on a bond between two like atoms of a non-metal or metalloid to those atoms.", "Electrons between the atoms, as in an electride, count as an atom's unless the density has a maximum there."], "structure": {"cell": {"a": 4.67, "b": 14.08, "c": 6.425}, "sites": [["Zr", "4k", 0, 0, 0.2502], ["Zr", "8n", 0, 0.3332, 0.2489], ["Ru", "2b", 0.5, 0, 0], ["Rh", "2c", 0.5, 0, 0.5], ["Rh", "4i", 0, 0.1604, 0], ["Rh", "4j", 0, 0.1661, 0.5]], "relaxed_in": "r²SCAN", "starting_structure": "a calculated one from the Alexandria database"}, "values": {"mean_charges_e": {"Zr": 1.57, "Ru": -1.52, "Rh": -1.58}, "mean_basin_volumes_Å3": {"Zr": 13.5, "Ru": 21.7, "Rh": 21.7}}, "ground_state": {"method": "r²SCAN", "program": "our DFT code", "energy_above_hull_meV_per_atom": 69, "magnetic_order": "none"}, "run_times": {"this_property": ["Our DFT code, r²SCAN single point with Bader charges (12 atoms, 432 k-points): 27 s on 16 vCPUs (Intel Xeon)."]}}